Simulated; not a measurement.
{"formula": "FeSi4As4", "space_group": "P1", "property": "point defect", "of": {"defect": "Se on As's site", "site": ["As", "1a", 0.1617, 0.0223, 0.3142]}, "method": {"name": "DD-RSH-CAM supercell at one k-point, with the atoms held where r²SCAN left them after a search in PBEsol, and corrected for its size", "program": "VASP 6.6.1, with our DFT code for the band gap and the permittivities, and pydefect 0.10.1 for the correction", "known_error": "Seventeen donors' levels were 0.19 eV from measured ones on average, but the six deeper than 0.1 eV were 0.4 off and the worst 1.7."}, "notes": ["VASP then ran DD-RSH-CAM on three of the defect's structures and on the perfect cell, with the atoms held. Those are the states that were stable in r²SCAN or might become so, and the hybrid hasn't tested any other charge. The valence-band top is the perfect cell's highest level, moved by r²SCAN's step from its k-point to the true top, and the gap of 1.3 eV is DD-RSH-CAM's by our DFT code. DD-RSH-CAM's share of exact exchange falls from 100% at short range to 6% at long range, which is the inverse of the crystal's electronic permittivity, and is half way between at 0.4 Å. Where a band edge is made of d levels whose shell isn't full, DD-RSH-CAM's gap can be far too wide: by 1 to 3 eV in the monoxides from MnO to NiO (Liu et al., 2020, J. Phys.: Condens. Matter 32, 015502). In our tests it is 0.7 eV too wide in TiO₂, whose shell is empty, and in LiCoO₂, whose cobalt has no moment, it is 6.5 eV where HSE06 gives 4.2.", "This method can miss carriers that trap themselves on low-spin Co in its oxides, so it may miss one on Fe here, and a shallow level may in truth be deep.", "Only the nearest neighbours are listed, so longer bonds may be left out.", "A shallow level's depth isn't the hybrid's own, since the model takes its mass and permittivity from the study in r²SCAN.", "The remaining notes are on the crystal's structure and ground state.", "r²SCAN puts the magnetic metals Cr, Fe and Co too low in energy beside many of their compounds, so one that has been made can seem unstable, most of all where that element is among its competing phases.", "The gap in r²SCAN is typically 20 to 30% too narrow, by our tests."], "values": {"host_band_gap_eV": 1.33, "stable_charges": [1, 0], "transition_levels": [{"charges": "+1/0", "above_valence_band_eV": 1.3, "below_conduction_band_eV": 0.03, "kind": "shallow donor"}]}, "structure": {"cell": {"a": 5.073, "b": 5.781, "c": 6.3, "alpha": 85.16, "beta": 68.42, "gamma": 70.17}, "sites": [["Fe", "1a", 0, 0, 0], ["Si", "1a", 0.2402, 0.3536, 0.4351], ["Si", "1a", 0.3345, 0.6206, 0.8926], ["Si", "1a", 0.6936, 0.7943, 0.2132], ["Si", "1a", 0.8551, 0.98, 0.7082], ["As", "1a", 0.1617, 0.0223, 0.3142], ["As", "1a", 0.3335, 0.2321, 0.7744], ["As", "1a", 0.6372, 0.4163, 0.1194], ["As", "1a", 0.7621, 0.6573, 0.5694]], "relaxed_in": "r²SCAN", "starting_structure": "a calculated one from the Alexandria database"}, "ground_state": {"method": "r²SCAN", "program": "our DFT code", "energy_above_hull_meV_per_atom": 82, "magnetic_order": "none"}, "notes_on_the_results": {"notes": ["Charges from +1 to −1 were calculated, in a supercell of 54 atoms whose images lie 9.8 Å apart. There, at one mean-value k-point, away from Γ, VASP relaxed 14 defect structures with PBEsol, and then, with r²SCAN, the best at each charge that the defect held. A relaxation stops, often at its first step in the second functional, once it is predicted to gain under 4 meV more in the first or 8 meV in the second, and that gain is counted. One that runs out of steps may have up to 50 meV left. The size correction (after Kumagai and Oba) uses a static permittivity of 18 to 21 by axis. Of three sites it is on the one that is lowest at a charge of +1, by 0.07 and 0.08 eV in PBEsol. Its other charges were started only there, and on another site its levels may differ. Of the four sites that As has, only three were calculated.", "As the Fermi level rises through the gap, the defect's charge goes from +1 to 0. (+1/0) is shallow: no deeper state of its electron was found, and a hydrogen-like model with a calculated band mass of 0.9 free-electron masses binds it by roughly 0.033 eV. No negative state was found to be stable in the gap (though the crossing (+1/−1) lies only 0.33 eV inside the conduction band).", "Counting from the valence-band top, the study from r²SCAN's energies, in HSE06's gap of 1.7 eV, has (+1/0) shallow, about 0.033 eV from the conduction-band bottom by a hydrogen-like model.", "At a charge of +1, it has 3 Si at 2.33 to 2.53 Å and 1 Fe at 2.46 Å, where As had 3 Si at 2.32 to 2.44 Å and 1 Fe at 2.43 Å."]}, "run_times": {"this_property": ["Our DFT code, r²SCAN DFPT permittivity and Born charges with their ground state (9 atoms, 150 k-points, further k-points of its own for the field's response): 2.7 min on 16 vCPUs (Intel Xeon).", "Our DFT code, RPA@r²SCAN dielectric matrix at one q-point with its ground state (9 atoms, 4 k-points, 674 empty bands, 150 eV screening cutoff): 23 s on 16 vCPUs (Intel Xeon).", "Our DFT code, DD-RSH-CAM single point (9 atoms, 120 k-points): 4.2 min on 16 vCPUs (Intel Xeon).", "Our DFT code, DD-RSH-CAM's screened stand-in single point with band energies (9 atoms, 120 k-points, bands at 8 k-points): 5.5 min on 16 vCPUs (Intel Xeon).", "Our DFT code, r²SCAN single point (9 atoms, 75 k-points): 14 s on 4 vCPUs (AMD EPYC).", "Our DFT code, HSE06 single point with band energies (9 atoms, 120 k-points, bands at 8 k-points): 4.3 min on 16 vCPUs (AMD EPYC).", "Our DFT code, r²SCAN single point with band energies (9 atoms, 150 k-points, bands at 4 k-points): 14 s on 4 vCPUs (AMD EPYC).", "Our DFT code, r²SCAN DFPT Γ-point phonons, permittivity and Born charges with their ground state (9 atoms, 150 k-points, further k-points of its own for the field's response): 55 s on 16 vCPUs (AMD EPYC).", "pydefect, finite-size charge corrections, 15 runs: 2 to 4 s each on 4 vCPUs (AMD EPYC), summing to 35 s.", "Its runs, timed or not, include those on the perfect crystal, and the semilocal search for the defect's structures."]}}